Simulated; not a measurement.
{"formula": "Ag6TcF12", "space_group": "R-3", "property": "orbital make-up of the electronic states", "method": {"name": "r²SCAN, with Löwdin's projections of the states", "program": "our DFT code", "known_error": "In our tests on 61 crystals, our DFT code and VASP agreed within 0.05 eV on a centre and 1 point on a share nine times in ten, but another choice of orbitals often changes a share by 10 to 60% of itself, and typically moves a centre by 0.1 eV, or by 0.3 for an early metal's d and 0.7 for a metal's p."}, "notes": ["Our DFT code projects the states on free atoms' orbitals, made orthogonal by Löwdin's method, and our own script averages over energy, so counts and shares are approximate.", "A shell's centre is the mean energy of the middle 80% of its filled states, over all its element's atoms, and its marks are the means around their 10% and 90% points. Its count includes its share of the bonds, so a formally empty shell has one too.", "What a shell has below the lowest energy that is counted, as in the 2s bands of N, O and F, is left out, so its count can be short.", "Energies are from the Fermi level, and states are counted down to −12 eV. A shell may have gaps between its marks, so its centre is a mean and needn't be a level. Weight in a distant band can pull a mark far out, and the centre too.", "Densities of states are of both spins, and are converged to about 5%, except beside narrow peaks and in dips. Those at the Fermi level are averaged over about 0.1 eV, so beside a steep edge they take in its tail.", "The rest of the states lies in shells that aren't named, such as most elements' outer s, or in no orbital, as between the atoms. Most metals' empty p shells aren't projected on, so their neighbours' counts and shares take in part of that weight.", "The remaining notes are on the crystal's structure and ground state.", "Without a U, r²SCAN can turn an insulating oxide or halide with moments into a metal.", "r²SCAN can give a metal moments that are too large, or that the real one lacks, and can choose the wrong order."], "structure": {"cell": {"a": 10.083, "c": 9.726}, "sites": [["Ag", "18f", 0.0378, 0.248, 0.6474], ["Tc", "3a", 0, 0, 0], ["F", "18f", 0.0184, 0.2289, 0.396], ["F", "18f", 0.0575, 0.181, 0.8901]], "relaxed_in": "r²SCAN", "starting_structure": "a calculated one from the Alexandria database"}, "values": {"filled_shells": {"Ag 4d": {"electrons_per_atom": 9.7, "centre_eV": -1.72, "lower_mark_eV": -3.9, "upper_mark_eV": -0.7}, "Tc 4d": {"electrons_per_atom": 4.5, "centre_eV": -4.01, "lower_mark_eV": -7.0, "upper_mark_eV": -0.6}, "F 2p": {"electrons_per_atom": 5.6, "centre_eV": -4.54, "lower_mark_eV": -6.1, "upper_mark_eV": -2.2}}, "states_at_the_fermi_level_per_eV_per_atom": 0.4, "mean_states_per_eV_per_atom_in_ranges_from_the_fermi_level": {"−1.5 to 0 eV": 0.95, "−0.3 to 0 eV": 0.33, "0 to 0.3 eV": 0.36, "0 to 1.5 eV": 0.071}, "shares_at_the_fermi_level_percent": {"Ag 4d": 64, "F 2p": 28, "Tc 4d": 4, "the rest": 4}, "states_at_the_fermi_level_per_eV_per_atom_of_its_element": {"Ag 4d": 0.8, "Tc 4d": 0.29, "F 2p": 0.18}}, "ground_state": {"method": "r²SCAN", "program": "our DFT code", "energy_above_hull_meV_per_atom": 0, "magnetic_order": "ferromagnetic"}, "notes_on_the_results": {"notes": ["Within 1.5 eV of the Fermi level the density of states, per eV and atom and averaged over about 0.1 eV, is highest (2.25) at the lower end of that range. Within 1.5 eV of the Fermi level it is lowest (0.000) at +1.15 eV.", "The remaining notes are on the crystal's structure and ground state.", "The ground state's Fermi level lies about 0.3 eV below a gap of about 1.7 eV, with 2 holes between them for every 19 atoms."]}, "run_times": {"this_property": ["Our DFT code, r²SCAN single point with density of states (19 atoms, 6×6×6 k-mesh, 10×10×10 k-mesh for the density of states, spin-polarised): 67 s on 16 vCPUs (AMD EPYC)."]}}